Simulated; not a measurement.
{"material": "amorphous Ni₅₈Zr₃₅Si₇", "nominal_atomic_percent": {"Ni": 58.0, "Si": 7.0, "Zr": 35.0}, "how_its_cells_were_made": "The learned potential PET-MAD-S 1.6 cooled 6 melts of about 100 atoms (starting temperature 2100 to 2400 K) at 23 to 26 K/ps, with its pressure corrected to DFT's, to 45% of their starting temperature, and then to 300 K in a few ps. VASP, in r²SCAN at one k-point, without spin, then relaxed each glass's atoms and volume at 0 K. So fast a quench leaves more disorder than a real glass has, and the composition may really crystallise or unmix.", "cell": "Number 2 of 6. One cell's values scatter about the glass's.", "atoms_in_the_cell": {"Ni": 58, "Si": 7, "Zr": 35}, "structure": {"method": "A learned potential's quench, relaxed in r²SCAN by VASP.", "cubic_cell_side_angstrom": 11.367, "positions_angstrom": {"Ni": [[1.59, 2.44, 7.68], [10.01, 4.53, 3.38], [3.41, 1.28, 11.34], [9.24, 8.89, 4.08], [11.07, 1.25, 2.82], [6.02, 6.47, 8.4], [3.12, 3.69, 3.76], [9.11, 6.13, 9.48], [10.13, 8.94, 9.14], [1.61, 4.85, 6.54], [6.64, 4.7, 1.19], [8.98, 11.33, 3.42], [6.65, 1.78, 8.78], [8.04, 5.38, 7.54], [7.71, 9.55, 9.78], [0.37, 9.72, 11.02], [8.52, 1.15, 7.1], [5.98, 2.75, 2.76], [5.22, 10.42, 2.62], [9.48, 0.17, 1.07], [1.92, 0.59, 6.27], [5.5, 1.56, 6.52], [3.88, 5.25, 5.44], [11.2, 2.08, 9.37], [1.86, 5.54, 0.29], [1.27, 8.6, 8.86], [1.47, 11.19, 3.91], [10.72, 2.11, 7.0], [0.98, 5.03, 4.2], [3.16, 4.24, 8.23], [10.35, 8.93, 6.44], [1.09, 8.05, 1.44], [11.13, 4.54, 10.4], [6.97, 4.78, 9.96], [9.52, 2.25, 4.77], [5.36, 8.42, 9.53], [8.15, 10.21, 5.74], [5.36, 5.11, 3.38], [7.49, 3.16, 6.4], [7.08, 8.3, 4.89], [4.69, 3.08, 10.05], [11.27, 5.97, 1.9], [1.68, 5.95, 9.25], [7.07, 0.59, 1.73], [5.38, 8.54, 6.79], [3.52, 10.08, 4.42], [7.6, 4.01, 4.14], [5.79, 10.29, 5.02], [3.37, 2.93, 6.17], [2.49, 10.71, 10.28], [9.6, 7.76, 1.63], [1.94, 8.57, 3.66], [8.99, 6.93, 5.65], [9.97, 2.52, 0.01], [5.08, 8.51, 0.93], [2.25, 1.62, 2.24], [4.09, 10.85, 6.53], [3.58, 9.66, 8.45]], "Si": [[5.3, 6.43, 1.59], [5.4, 3.41, 4.96], [4.85, 1.07, 1.69], [9.22, 10.47, 7.71], [0.21, 4.16, 8.17], [2.21, 6.79, 5.29], [9.45, 9.4, 11.36]], "Zr": [[11.12, 7.12, 10.82], [2.03, 3.33, 10.23], [6.39, 6.01, 5.72], [3.93, 3.61, 1.38], [11.09, 7.25, 4.11], [5.43, 10.68, 10.92], [2.87, 8.21, 10.8], [1.0, 2.52, 4.83], [0.51, 11.14, 8.49], [0.63, 3.64, 1.81], [7.95, 8.02, 7.72], [4.83, 8.02, 3.83], [4.45, 5.61, 10.43], [8.74, 2.49, 2.32], [8.93, 3.36, 8.81], [8.87, 0.43, 10.04], [7.34, 7.33, 11.06], [6.74, 2.45, 11.29], [5.55, 3.96, 7.77], [2.64, 6.25, 2.54], [7.57, 9.53, 2.15], [3.91, 1.14, 4.29], [0.68, 0.8, 0.21], [3.67, 1.12, 8.51], [11.01, 9.95, 2.41], [11.22, 6.83, 7.57], [9.09, 4.89, 0.48], [7.13, 1.03, 4.65], [2.85, 10.32, 1.73], [7.98, 6.4, 3.05], [1.74, 9.33, 6.19], [6.36, 10.76, 7.77], [10.59, 11.31, 5.39], [9.87, 4.49, 5.9], [3.48, 7.03, 7.72]]}}, "density": {"method": "The volume that VASP's r²SCAN gave after the learned potential's quench.", "known_error": "Against 31 measured amorphous metals it was 3% high on average, and its root-mean-square error in a change was 9%.", "g_per_cm3": 7.68}, "resistivity": {"method": "Calculated by the Kubo–Greenwood formula, in r²SCAN without spin, by our plane-wave PAW DFT code, at 500 eV on a shifted 3×3×3 mesh. The formula's delta function is broadened to a half-width of 0.1 eV at 1/e of its height. The conductivity is averaged over the axes. The structure is VASP's relaxed one, with no thermal motion, so the temperature enters only by the Fermi function. Spin–orbit coupling, localisation beyond the cell, and a real sample's impurities, voids and surfaces are left out.", "known_error": "It narrowly missed our bar on 93 measured amorphous metals with under 40% of Mn, Fe and Co. It was about 10% low on average, and the root-mean-square error of the logarithm was 26% (32% among films), against 53% for one constant. By a split made afterwards, the 71 that are based on transition metals give 21% against 28%, with 83% of clearly different pairs in the right order, where our bar is 85%. All ten that measure over 300 µΩ cm came out at 0.4 to 0.7 of that. Only one of the 93 held nitrogen, and none was a boride or phosphide of an early transition metal.", "at_300_k_microohm_cm": 175.0, "at_other_broadenings_microohm_cm": {"0.05 eV": 164.0, "0.2 eV": 182.0, "0.4 eV": 174.0}, "notes_on_the_results": {"cautions": ["Among the checked alloys that were calculated at 100 to 200 µΩ cm, one constant did as well as this method (22%), so a small difference from another such alloy may not be real."]}}, "density_of_states": {"method": "Our sums over the same levels, in r²SCAN without spin, by our plane-wave PAW DFT code, each broadened by exp(−x²/s²) with s = 0.15 eV, and counting both spins.", "known_error": "It wasn't checked against measurements. A measured Sommerfeld coefficient is larger than the bare one, by the electrons' coupling to vibrations and spins.", "at_the_fermi_level_per_ev_and_atom": 0.69}, "run_times": ["r²SCAN ground state and Kubo–Greenwood sums in our DFT code (100 atoms): 245 s on 16 vCPUs (AMD EPYC)."]}